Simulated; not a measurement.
{"formula": "Sr2Pd4In3Sn", "space_group": "P-4m2", "property": "orbital make-up of the electronic states", "method": {"name": "r²SCAN, with Löwdin's projections of the states", "program": "our DFT code", "known_error": "In our tests on 61 crystals, our DFT code and VASP agreed within 0.05 eV on a centre and 1 point on a share nine times in ten, but another choice of orbitals often changes a share by 10 to 60% of itself, and typically moves a centre by 0.1 eV, or by 0.3 for an early metal's d and 0.7 for a metal's p."}, "notes": ["Our DFT code projects the states on free atoms' orbitals, made orthogonal by Löwdin's method, and our own script averages over energy, so counts and shares are approximate.", "A shell's centre is the mean energy of the middle 80% of its filled states, over all its element's atoms, and its marks are the means around their 10% and 90% points. Its count includes its share of the bonds, so a formally empty shell has one too.", "Energies are from the Fermi level, and states are counted down to −12 eV, or −17 for In 5s, In 5p, Sn 5s and Sn 5p. A shell may have gaps between its marks, so its centre is a mean and needn't be a level. Weight in a distant band can pull a mark far out, and the centre too.", "Densities of states are of both spins, and are converged to about 5%, except beside narrow peaks and in dips. Those at the Fermi level are averaged over about 0.1 eV, so beside a steep edge they take in its tail.", "The rest of the states lies in shells that aren't named, such as most elements' outer s, or in no orbital, as between the atoms. Most metals' empty p shells aren't projected on, so their neighbours' counts and shares take in part of that weight.", "The empty d shell of Sr is projected on for the shares, and not for the counts.", "The d shell of Sr is wide enough to take in part of the neighbours' states, so its weight at the Fermi level can be too high.", "These states are calculated without spin–orbit coupling, which would split In 5p and Sn 5p."], "structure": {"cell": {"a": 4.739, "c": 10.443}, "sites": [["Sr", "2g", 0, 0.5, 0.2387], ["Pd", "1a", 0, 0, 0], ["Pd", "1b", 0.5, 0.5, 0], ["Pd", "2g", 0, 0.5, 0.6256], ["In", "1c", 0.5, 0.5, 0.5], ["In", "2g", 0, 0.5, 0.8804], ["Sn", "1d", 0, 0, 0.5]], "relaxed_in": "r²SCAN", "starting_structure": "a calculated one from the Alexandria database"}, "values": {"filled_shells": {"Pd 4d": {"electrons_per_atom": 9.4, "centre_eV": -3.07, "lower_mark_eV": -4.2, "upper_mark_eV": -2.1}, "In 5s": {"electrons_per_atom": 1.3, "centre_eV": -5.65, "lower_mark_eV": -7.3, "upper_mark_eV": -1.4}, "In 5p": {"electrons_per_atom": 2.2, "centre_eV": -2.44, "lower_mark_eV": -5.1, "upper_mark_eV": -0.3}, "Sn 5s": {"electrons_per_atom": 1.5, "centre_eV": -7.45, "lower_mark_eV": -9.0, "upper_mark_eV": -2.2}, "Sn 5p": {"electrons_per_atom": 2.9, "centre_eV": -2.7, "lower_mark_eV": -5.6, "upper_mark_eV": -0.4}}, "states_at_the_fermi_level_per_eV_per_atom": 0.44, "mean_states_per_eV_per_atom_in_ranges_from_the_fermi_level": {"−1.5 to 0 eV": 0.44, "−0.3 to 0 eV": 0.48, "0 to 0.3 eV": 0.41, "0 to 1.5 eV": 0.44}, "shares_at_the_fermi_level_percent": {"In 5p": 35, "Sr 4d": 19, "Pd 4d": 18, "Sn 5p": 13, "In 5s": 6, "Sn 5s": 1, "the rest": 9}, "states_at_the_fermi_level_per_eV_per_atom_of_its_element": {"Sr 4d": 0.41, "Pd 4d": 0.2, "In 5s": 0.082, "In 5p": 0.52, "Sn 5s": 0.039, "Sn 5p": 0.58}}, "ground_state": {"method": "r²SCAN", "program": "our DFT code", "energy_above_hull_meV_per_atom": 27, "magnetic_order": "none"}, "notes_on_the_results": {"notes": ["Within 1.5 eV of the Fermi level the density of states, per eV and atom and averaged over about 0.1 eV, is highest (0.55) at −0.75 eV. Within 1.5 eV of the Fermi level it is lowest (0.26) at −1.10 eV."]}, "run_times": {"this_property": ["Our DFT code, r²SCAN single point with density of states, 2 runs (10 atoms, 256 k-points, 1,372-point k-mesh for the density of states): 45 to 46 s each on 16 vCPUs (AMD EPYC).", "Of these, the runs added for the analysis of the shells (methods run: r²SCAN) used 12 vCPU-minutes.", "Of these, the runs added for the analysis of the Fermi level (methods run: r²SCAN) used 12 vCPU-minutes.", "A calculation may also rest on runs that weren't added for it."]}}